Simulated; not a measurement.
{"formula": "Cu2ZnGeSe4", "space_group": "I-42m", "property": "relaxed structure and ground state", "method": {"name": "LAK", "program": "VASP 6.6.1", "in_general": "The crystal is relaxed with density functional theory in VASP, a plane-wave PAW code, using LAK, a meta-GGA functional, with spin. DFT starts from a learned potential's guess (PET-MAD or PET-OMat) where that lies near the starting structure, and from the starting structure too where the guess goes far. A few collinear magnetic orders are tried wherever a moment survives, and the relaxation keeps the starting symmetry unless such an order lowers it. All this is at 0 K, for perfectly ordered crystals, without zero-point energy, spin–orbit coupling, a Hubbard U or long-range dispersion forces. VASP gives the energies, forces and stresses, and our own optimiser moves the atoms and the cell, with the stress corrected for the finite cutoff."}, "values": {"volume_Å3_per_atom": 22.95, "density_g_per_cm3": 5.25, "formation_energy_eV_per_atom": -0.469, "band_gap_eV": 0.17, "least_direct_gap_eV": 0.17, "magnetic_order": "none"}, "structure": {"cell": {"a": 5.667, "c": 11.433}, "sites": [["Cu", "4d", 0, 0.5, 0.25], ["Zn", "2a", 0, 0, 0], ["Ge", "2b", 0, 0, 0.5], ["Se", "8i", 0.2442, 0.2442, 0.3723]], "relaxed_in": "LAK", "starting_structure": "a calculated one from the Materials Project", "before_relaxation": {"space_group": "I-42m", "cell": {"a": 5.653, "c": 11.291}, "sites": [["Cu", "4d", 0, 0.5, 0.25], ["Zn", "2a", 0, 0, 0], ["Ge", "2b", 0, 0, 0.5], ["Se", "8i", 0.2456, 0.2456, 0.3699]]}}, "notes_on_the_results": {"notes": ["Relaxed Cu₂ZnGeSe₄: space group I-42m, 8 atoms in the primitive cell, 22.95 Å³ per atom, 5.25 g/cm³", "Neighbours: Cu has 4 Se at 2.44 Å [CuSe₄ tetrahedron]. Zn has 4 Se at 2.52 Å [ZnSe₄ tetrahedron]. Ge has 4 Se at 2.44 Å [GeSe₄ tetrahedron]. Se has 1 Ge at 2.44 Å, 2 Cu at 2.44 Å and 1 Zn at 2.52 Å.", "Formation energy: −0.469 eV per atom, from fcc Cu (space group Fm-3m), hcp Zn (space group P6_3/mmc), Ge (space group Fd-3m) and trigonal Se (space group P3_121).", "Magnetism: no moments survive from a start with parallel spins.", "Band gap (LAK): 0.17 eV, direct, at Γ."]}, "run_times": {"this_calculation": ["VASP, LAK single point, 3 runs (8 atoms): from 1.8 min (32 k-points, spin-polarised, light settings) to 2.3 min (147 k-points) on 4 vCPUs (AMD EPYC), summing to 6.3 min.", "The learned potential PET-OMat, finite-difference Hessian to precondition DFT's relaxation (8 atoms): 8 s on 4 vCPUs (Intel Xeon).", "VASP, LAK relaxation (8 atoms, 75 k-points, 4 steps): 4.9 min on 4 vCPUs (AMD EPYC).", "VASP, LAK single point with band energies (8 atoms, 147 k-points, bands at 73 k-points): 7.8 min on 4 vCPUs (AMD EPYC).", "Together these used 77 vCPU-minutes."]}}